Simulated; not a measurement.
{"material": "Co(0001) on MgGa₂O₄(001) (spinel structure)", "family": "metal films on oxides and halides", "design": {"metal": "Co(0001)", "substrate": "MgGa2O4(001)"}, "interface": "Co(0001) on MgGa₂O₄(001) (spinel structure)", "metal_structure": "hcp", "model": "A clean film on a clean face, at 0 K. It is strained to a common cell with at least six of its atoms to a layer, and never to a smaller one or a multiple of that, even where the two lattices match, so it usually meets the face at many different sites. The work of adhesion is the work to part them, or twice the metal's surface energy if that is less. The contact angle follows from it by the Young–Dupré equation.", "method": "r²SCAN+rVV10 with PAW at 450 eV, in the DFT code. The learned potential PET-MAD searched for the face's reconstruction and the film's placing, and DFT relaxed the lowest that it found, with the ceramic's lower half held and the film's outer layers rigid. There is no dipole correction. Each material's crystal and surface energy, and an insulator's band edges, were calculated once beforehand, and aren't among this design's timed runs.", "check_against_measurements": {"summary": "The work of adhesion was compared with published wetting, mostly read at second hand (Harding 1970, Ogino 1973, Li 1992, Gladkikh 2015, and others). Nearly all is of liquid drops, whose works were divided by 0.78, the median ratio of the liquids' measured tensions to the calculated surface energies. On 46 pairs, changes were 0.73 J/m² off, against 0.84 for predicting none, but changes of substrate alone were no better than predicting none, and Fe, Co and Ni on silica came out about 1 J/m² too low. So the least change is supported only for a change of metal. A single contact angle, fitted to all pairs, does better, at 0.60. Pairs that reacted in the laboratory were left out, though some are allowed here, such as Ti on MgO. The angle was not scored, and the height and the barrier are unchecked. Three pairs that were found later, on Y₂O₃ and BaTiO₃, were missed by 0.4 to 0.6 J/m², and leave those figures nearly as they are. Only 16 of the listed crystals were compared, so the rest are unchecked, as are films of Sb, Bi and compounds.", "properties": {"work of adhesion": {"bar": "missed, with an error in a change of 0.73 J/m² where at most 0.45 was allowed, and 73% of signs right where 80% were needed", "least_change_taken_as_resolved": "0.8 J/m²"}}, "failed": {"a work of adhesion's change between two substrates": "an error in a change of 0.68 J/m², against a bar of 0.45 and 0.60 for predicting no change"}}, "known_limit": "The work to part is the strained film's, while the metal's surface energy is the unstrained one. The contact angle, the cap on the work of adhesion and any interface energy therefore mix the two, and may be biased where the strain changes the film's area by over 5%, as it does in this cell. The size of that bias wasn't calculated.", "warnings": ["This face is polar, so half of its outermost plane was moved to the slab's other side. A real one may be compensated otherwise.", "The pair was screened for reactions by a potential with no spin, which can miss this metal's."], "work_of_adhesion_J_per_m2": 1.03, "work_to_part_J_per_m2": 1.03, "work_to_part_before_sides_relax_J_per_m2": 1.52, "work_to_part_by_PET_MAD_J_per_m2": 1.21, "given_back_as_sides_relax_J_per_m2": {"film": 0.28, "ceramic": 0.21}, "contact_angle_degrees": 127, "metal_surface_energy_J_per_m2": 2.55, "ceramic_surface_energy_mean_of_both_faces_J_per_m2": 1.37, "first_layer_above_highest_ceramic_atom_angstrom": 2.24, "first_layer_to_nearest_ceramic_atom": {"Co–Mg": {"least_angstrom": 2.77, "mean_angstrom": 3.43, "film_atoms": 28, "film_atoms_near_the_least": 10, "near_means_within_angstrom": 0.35}, "Co–O": {"least_angstrom": 2.04, "mean_angstrom": 2.64, "film_atoms": 28, "film_atoms_near_the_least": 12, "near_means_within_angstrom": 0.35}, "Co–Ga": {"least_angstrom": 2.54, "mean_angstrom": 3.03, "film_atoms": 28, "film_atoms_near_the_least": 14, "near_means_within_angstrom": 0.35}}, "in_the_top_angstrom_of_a_cell_of_the_bare_face": "8 O, 3 Mg and 4 Ga", "area_angstrom2": 138.4, "film_principal_strains": [-0.0255, -0.0355], "angle_as_laid_between_film_shortest_in_plane_bond_and_face_shortest_repeat_degrees": 0.0, "k_mesh": [3, 2, 1], "electron_barrier_with_HSE06_edges_eV": 1.62, "ceramic_HSE06_gap_on_its_mesh_eV": 5.2, "barrier_range_over_the_middle_atoms_eV": 0.37, "barrier_definition": "The bulk's HSE06 conduction edge, lined up on the electrostatic potential at the slab's middle atoms, less the slab's r²SCAN+rVV10 Fermi level. The range is the span of those atoms' line-ups. That span is between single sites of a thin, relaxed slab, and isn't the mean's error. In 173 test designs the innermost atoms alone moved the mean by at most about 0.25 eV.", "bulk_HSE06_and_r2SCAN_edges_seconds_on_16_CPUs": 27, "structure_relaxed_by_PET_MAD": {"cell_angstrom": [[5.883, 5.883, 0.0], [-11.766, 11.766, 0.0], [0.0, 0.0, 25.604]], "elements": ["Mg", "Mg", "O", "O", "O", "O", "O", "O", "O", "O", "Ga", "Ga", "Ga", "Ga", "Ga", "Ga", "Ga", "Ga", "O", "O", "O", "O", "O", "O", "O", "O", "Mg", "Mg", "Mg", "Mg", "O", "O", "O", "O", "O", "O", "O", "O", "Ga", "Ga", "Ga", "Ga", "Ga", "Ga", "Ga", "Ga", "O", "O", "O", "O", "O", "O", "O", "O", "Mg", "Mg", "Mg", "Mg", "O", "O", "O", "O", "O", "O", "O", "O", "Ga", "Ga", "Ga", "Ga", "Ga", "Ga", "Ga", "Ga", "O", "O", "O", "O", "O", "O", "O", "O", "Mg", "Mg", "Mg", "Mg", "O", "O", "O", "O", "O", "O", "O", "O", "Ga", "Ga", "Ga", "Ga", "Ga", "Ga", "Ga", "Ga", "O", "O", "O", "O", "O", "O", "O", "O", "Mg", "Mg", "Co", "Co", "Co", "Co", "Co", "Co", "Co", "Co", "Co", "Co", "Co", "Co", "Co", "Co", "Co", "Co", "Co", "Co", "Co", "Co", "Co", "Co", "Co", "Co", "Co", "Co", "Co", "Co", "Co", "Co", "Co", "Co", "Co", "Co", "Co", "Co", "Co", "Co", "Co", "Co", "Co", "Co", "Co", "Co", "Co", "Co", "Co", "Co", "Co", "Co", "Co", "Co", "Co", "Co", "Co", "Co", "Co", "Co", "Co", "Co", "Co", "Co", "Co", "Co", "Co", "Co", "Co", "Co", "Co", "Co", "Co", "Co", "Co", "Co", "Co", "Co", "Co", "Co", "Co", "Co", "Co", "Co", "Co", "Co", "Co", "Co", "Co", "Co", "Co", "Co", "Co", "Co", "Co", "Co", "Co", "Co", "Co", "Co", "Co", "Co", "Co", "Co", "Co", "Co", "Co", "Co", "Co", "Co", "Co", "Co", "Co", "Co"], "positions_angstrom": [[-1.439, 1.466, 5.757], [-7.322, 7.349, 5.757], [0.004, 5.614, 5.52], [-5.879, 11.498, 5.52], [-0.006, 11.727, 5.5], [-5.889, 17.61, 5.5], [0.004, 2.979, 5.5], [-5.88, 8.862, 5.5], [-0.006, 9.092, 5.522], [-5.889, 14.975, 5.522], [-7.309, 16.177, 5.784], [-1.426, 10.294, 5.784], [-1.409, 4.402, 5.764], [-7.292, 10.286, 5.764], [1.422, 4.412, 5.784], [-4.461, 10.296, 5.784], [1.407, 10.305, 5.764], [-4.476, 16.188, 5.764], [3.06, 5.731, 5.735], [-2.824, 11.614, 5.735], [-3.066, 5.73, 5.709], [-8.949, 11.613, 5.709], [2.822, 3.096, 5.731], [-3.061, 8.98, 5.731], [-2.819, 3.093, 5.712], [-8.702, 8.976, 5.712], [1.44, 1.476, 5.753], [-4.443, 7.359, 5.753], [-0.002, 7.354, 6.497], [-5.885, 13.237, 6.497], [1.621, 4.428, 7.716], [-4.262, 10.312, 7.716], [-4.273, 4.397, 7.688], [-10.156, 10.281, 7.688], [4.261, 4.395, 7.716], [-1.622, 10.278, 7.716], [-1.611, 4.428, 7.688], [-7.494, 10.312, 7.688], [-8.793, 14.712, 7.816], [-2.91, 8.828, 7.816], [2.905, 8.835, 7.774], [-2.978, 14.718, 7.774], [-2.906, 5.873, 7.773], [-8.789, 11.756, 7.773], [2.908, 5.879, 7.814], [-2.975, 11.763, 7.814], [-1.558, 7.348, 7.798], [-7.441, 13.232, 7.798], [4.197, 7.361, 7.781], [-1.686, 13.244, 7.781], [-4.199, 7.348, 7.779], [-10.082, 13.231, 7.779], [1.556, 7.36, 7.799], [-4.328, 13.243, 7.799], [-0.0, 10.296, 8.787], [-5.883, 16.179, 8.787], [-0.0, 4.412, 8.787], [-5.883, 10.296, 8.787], [-2.958, 8.613, 9.763], [-8.794, 14.495, 9.785], [2.933, 8.726, 9.758], [-2.948, 14.603, 9.744], [-2.954, 5.978, 9.748], [-8.811, 11.864, 9.724], [2.941, 6.102, 9.788], [-2.948, 11.99, 9.795], [-10.318, 13.202, 9.727], [-4.431, 7.331, 9.715], [1.454, 7.392, 9.773], [-4.437, 13.261, 9.766], [-1.442, 7.318, 9.77], [-7.334, 13.188, 9.757], [-1.457, 1.506, 9.726], [-7.345, 7.4, 9.726], [-0.031, 2.798, 9.926], [-5.915, 8.694, 9.984], [0.064, 8.718, 10.001], [-5.873, 14.562, 9.947], [-0.02, 0.132, 9.967], [-5.87, 6.043, 9.916], [0.008, 6.019, 9.967], [-5.892, 11.887, 9.994], [2.959, 5.818, 11.766], [-2.95, 11.742, 11.796], [-2.963, 4.412, 10.974], [-8.82, 10.306, 10.899], [-1.389, 7.439, 11.734], [-7.249, 13.304, 11.873], [-1.399, 1.402, 11.885], [-7.256, 7.252, 11.875], [1.398, 1.536, 11.714], [-4.535, 7.438, 11.881], [1.404, 7.225, 11.91], [-4.519, 13.171, 11.866], [-5.788, 17.676, 11.974], [0.012, 11.768, 11.866], [-0.072, 5.885, 11.952], [-5.923, 11.765, 11.987], [0.002, 2.937, 11.908], [-5.955, 8.84, 11.983], [0.014, 8.825, 11.991], [-5.822, 14.725, 11.889], [1.426, 4.41, 12.013], [-4.398, 10.238, 12.06], [1.28, 10.35, 12.106], [-4.549, 16.172, 11.981], [-1.452, 10.31, 11.982], [-7.27, 16.11, 12.109], [-1.283, 4.369, 12.001], [-7.243, 10.353, 12.041], [-2.937, 8.822, 11.744], [2.945, 2.91, 11.802], [9.335, 11.272, 14.33], [6.418, 8.301, 14.28], [4.118, 7.624, 13.87], [7.634, 12.966, 13.929], [7.085, 10.572, 13.987], [4.691, 9.998, 13.988], [2.421, 9.34, 14.21], [5.976, 14.596, 14.357], [5.367, 12.296, 14.303], [3.083, 11.687, 14.26], [0.801, 10.976, 14.062], [4.295, 16.256, 13.968], [3.697, 13.952, 14.24], [1.4, 13.337, 13.938], [-0.991, 12.737, 14.044], [2.622, 17.989, 14.366], [1.92, 15.744, 14.002], [-0.299, 15.014, 14.347], [-2.619, 14.401, 14.252], [0.99, 19.612, 14.024], [0.306, 17.372, 14.348], [-1.943, 16.644, 13.96], [-4.316, 16.092, 13.96], [-0.835, 21.414, 14.038], [-1.406, 19.039, 13.928], [-3.688, 18.413, 14.169], [5.788, 6.023, 14.344], [8.714, 8.941, 14.389], [4.414, 6.342, 16.184], [7.342, 9.282, 16.182], [5.022, 8.627, 16.051], [2.75, 7.973, 16.0], [7.96, 11.583, 16.078], [5.682, 10.915, 16.085], [3.38, 10.3, 16.119], [1.082, 9.692, 16.18], [6.333, 13.245, 16.184], [3.985, 12.624, 16.187], [1.675, 12.001, 16.067], [-0.615, 11.362, 15.987], [4.61, 14.949, 16.155], [2.295, 14.308, 16.022], [0.016, 13.639, 16.108], [-2.279, 13.056, 16.174], [2.962, 16.585, 16.097], [0.66, 15.987, 16.198], [-1.694, 15.374, 16.16], [-4.006, 14.727, 16.054], [1.259, 18.322, 16.206], [-1.078, 17.679, 16.093], [-3.35, 17.022, 15.996], [-5.655, 16.371, 16.112], [-0.412, 19.978, 15.961], [-2.711, 19.316, 16.132], [6.758, 6.946, 16.192], [9.693, 9.896, 16.206], [9.328, 11.228, 18.101], [6.387, 8.286, 18.101], [4.075, 7.656, 18.101], [7.647, 12.909, 18.101], [7.017, 10.597, 18.101], [4.706, 9.967, 18.101], [2.394, 9.337, 18.101], [5.966, 14.59, 18.101], [5.336, 12.278, 18.101], [3.025, 11.648, 18.101], [0.714, 11.018, 18.101], [4.285, 16.27, 18.101], [3.655, 13.959, 18.101], [1.344, 13.329, 18.101], [-0.967, 12.698, 18.101], [2.604, 17.951, 18.101], [1.974, 15.64, 18.101], [-0.337, 15.01, 18.101], [-2.648, 14.379, 18.101], [0.924, 19.632, 18.101], [0.293, 17.321, 18.101], [-2.018, 16.691, 18.101], [-4.329, 16.06, 18.101], [-0.757, 21.313, 18.101], [-1.388, 19.002, 18.101], [-3.699, 18.372, 18.101], [5.756, 5.975, 18.101], [8.698, 8.916, 18.101], [4.426, 6.325, 20.104], [7.367, 9.267, 20.104], [5.056, 8.636, 20.104], [2.745, 8.006, 20.104], [7.998, 11.578, 20.104], [5.686, 10.948, 20.104], [3.375, 10.317, 20.104], [1.064, 9.687, 20.104], [6.317, 13.259, 20.104], [4.005, 12.628, 20.104], [1.694, 11.998, 20.104], [-0.617, 11.368, 20.104], [4.636, 14.94, 20.104], [2.324, 14.309, 20.104], [0.013, 13.679, 20.104], [-2.298, 13.049, 20.104], [2.955, 16.621, 20.104], [0.644, 15.99, 20.104], [-1.668, 15.36, 20.104], [-3.979, 14.73, 20.104], [1.274, 18.302, 20.104], [-1.037, 17.671, 20.104], [-3.349, 17.041, 20.104], [-5.66, 16.41, 20.104], [-0.407, 19.982, 20.104], [-2.718, 19.352, 20.104], [6.737, 6.955, 20.104], [9.678, 9.897, 20.104]]}, "structure_relaxed_by_DFT": {"cell_angstrom": [[5.883, 5.883, 0.0], [-11.766, 11.766, 0.0], [0.0, 0.0, 25.604]], "elements": ["Mg", "Mg", "O", "O", "O", "O", "O", "O", "O", "O", "Ga", "Ga", "Ga", "Ga", "Ga", "Ga", "Ga", "Ga", "O", "O", "O", "O", "O", "O", "O", "O", "Mg", "Mg", "Mg", "Mg", "O", "O", "O", "O", "O", "O", "O", "O", "Ga", "Ga", "Ga", "Ga", "Ga", "Ga", "Ga", "Ga", "O", "O", "O", "O", "O", "O", "O", "O", "Mg", "Mg", "Mg", "Mg", "O", "O", "O", "O", "O", "O", "O", "O", "Ga", "Ga", "Ga", "Ga", "Ga", "Ga", "Ga", "Ga", "O", "O", "O", "O", "O", "O", "O", "O", "Mg", "Mg", "Mg", "Mg", "O", "O", "O", "O", "O", "O", "O", "O", "Ga", "Ga", "Ga", "Ga", "Ga", "Ga", "Ga", "Ga", "O", "O", "O", "O", "O", "O", "O", "O", "Mg", "Mg", "Co", "Co", "Co", "Co", "Co", "Co", "Co", "Co", "Co", "Co", "Co", "Co", "Co", "Co", "Co", "Co", "Co", "Co", "Co", "Co", "Co", "Co", "Co", "Co", "Co", "Co", "Co", "Co", "Co", "Co", "Co", "Co", "Co", "Co", "Co", "Co", "Co", "Co", "Co", "Co", "Co", "Co", "Co", "Co", "Co", "Co", "Co", "Co", "Co", "Co", "Co", "Co", "Co", "Co", "Co", "Co", "Co", "Co", "Co", "Co", "Co", "Co", "Co", "Co", "Co", "Co", "Co", "Co", "Co", "Co", "Co", "Co", "Co", "Co", "Co", "Co", "Co", "Co", "Co", "Co", "Co", "Co", "Co", "Co", "Co", "Co", "Co", "Co", "Co", "Co", "Co", "Co", "Co", "Co", "Co", "Co", "Co", "Co", "Co", "Co", "Co", "Co", "Co", "Co", "Co", "Co", "Co", "Co", "Co", "Co", "Co", "Co"], "positions_angstrom": [[-1.439, 1.466, 5.757], [-7.322, 7.349, 5.757], [0.004, 5.614, 5.52], [-5.879, 11.498, 5.52], [-0.006, 11.727, 5.5], [-5.889, 17.61, 5.5], [0.004, 2.979, 5.5], [-5.88, 8.862, 5.5], [-0.006, 9.092, 5.522], [-5.889, 14.975, 5.522], [-7.309, 16.177, 5.784], [-1.426, 10.294, 5.784], [-1.409, 4.402, 5.764], [-7.292, 10.286, 5.764], [1.422, 4.412, 5.784], [-4.461, 10.296, 5.784], [1.407, 10.305, 5.764], [-4.476, 16.188, 5.764], [3.06, 5.731, 5.735], [-2.824, 11.614, 5.735], [-3.066, 5.73, 5.709], [-8.949, 11.613, 5.709], [2.822, 3.096, 5.731], [-3.061, 8.98, 5.731], [-2.819, 3.093, 5.712], [-8.702, 8.976, 5.712], [1.44, 1.476, 5.753], [-4.443, 7.359, 5.753], [-0.002, 7.354, 6.497], [-5.885, 13.237, 6.497], [1.621, 4.428, 7.716], [-4.262, 10.312, 7.716], [-4.273, 4.397, 7.688], [-10.156, 10.281, 7.688], [4.261, 4.395, 7.716], [-1.622, 10.278, 7.716], [-1.611, 4.428, 7.688], [-7.494, 10.312, 7.688], [-8.793, 14.712, 7.816], [-2.91, 8.828, 7.816], [2.905, 8.835, 7.774], [-2.978, 14.718, 7.774], [-2.906, 5.873, 7.773], [-8.789, 11.756, 7.773], [2.908, 5.879, 7.814], [-2.975, 11.763, 7.814], [-1.558, 7.348, 7.798], [-7.441, 13.232, 7.798], [4.197, 7.361, 7.781], [-1.686, 13.244, 7.781], [-4.199, 7.348, 7.779], [-10.082, 13.231, 7.779], [1.556, 7.36, 7.799], [-4.328, 13.243, 7.799], [0.0, 10.296, 8.787], [-5.883, 16.179, 8.787], [0.0, 4.412, 8.787], [-5.883, 10.296, 8.787], [-2.94, 8.617, 9.766], [-8.809, 14.495, 9.777], [2.936, 8.727, 9.743], [-2.944, 14.61, 9.73], [-2.936, 5.982, 9.739], [-8.816, 11.863, 9.73], [2.941, 6.09, 9.765], [-2.949, 11.975, 9.769], [-10.318, 13.2, 9.738], [-4.425, 7.328, 9.731], [1.454, 7.392, 9.785], [-4.436, 13.263, 9.772], [-1.437, 7.329, 9.78], [-7.33, 13.198, 9.768], [-1.454, 1.496, 9.73], [-7.335, 7.388, 9.732], [-0.026, 2.797, 9.88], [-5.893, 8.69, 9.918], [0.037, 8.706, 9.955], [-5.875, 14.568, 9.916], [-0.002, 0.136, 9.927], [-5.858, 6.034, 9.879], [-0.0, 6.018, 9.928], [-5.909, 11.885, 9.938], [2.961, 5.793, 11.728], [-2.947, 11.771, 11.771], [-2.964, 4.417, 10.949], [-8.8, 10.295, 10.914], [-1.357, 7.446, 11.786], [-7.241, 13.323, 11.836], [-1.394, 1.389, 11.808], [-7.237, 7.261, 11.777], [1.355, 1.564, 11.749], [-4.521, 7.442, 11.826], [1.392, 7.23, 11.84], [-4.527, 13.15, 11.788], [-5.812, 17.649, 11.948], [0.01, 11.754, 11.845], [-0.054, 5.883, 11.905], [-5.897, 11.737, 11.919], [0.006, 2.976, 11.84], [-5.936, 8.826, 11.91], [0.036, 8.839, 11.966], [-5.821, 14.726, 11.879], [1.438, 4.399, 11.989], [-4.444, 10.272, 12.045], [1.259, 10.334, 12.025], [-4.558, 16.175, 11.967], [-1.455, 10.327, 11.977], [-7.268, 16.135, 12.043], [-1.272, 4.394, 11.958], [-7.182, 10.304, 12.023], [-2.936, 8.848, 11.745], [2.95, 2.915, 11.786], [9.32, 11.342, 14.508], [6.409, 8.296, 14.418], [4.146, 7.614, 13.793], [7.6, 12.977, 14.055], [7.081, 10.591, 14.089], [4.708, 9.996, 14.097], [2.45, 9.322, 14.392], [5.971, 14.604, 14.498], [5.352, 12.307, 14.451], [3.06, 11.688, 14.433], [0.789, 10.973, 14.269], [4.297, 16.263, 14.053], [3.667, 13.979, 14.421], [1.35, 13.356, 14.019], [-0.981, 12.734, 14.294], [2.614, 17.984, 14.521], [1.922, 15.737, 14.179], [-0.307, 15.02, 14.497], [-2.644, 14.411, 14.431], [0.939, 19.648, 14.311], [0.292, 17.389, 14.493], [-1.946, 16.665, 14.11], [-4.339, 16.112, 14.055], [-0.832, 21.432, 14.221], [-1.411, 19.028, 13.985], [-3.682, 18.409, 14.369], [5.775, 6.047, 14.49], [8.722, 8.955, 14.55], [4.423, 6.366, 16.391], [7.34, 9.299, 16.369], [5.005, 8.631, 16.223], [2.742, 7.962, 16.213], [7.935, 11.578, 16.292], [5.669, 10.91, 16.261], [3.392, 10.319, 16.326], [1.085, 9.713, 16.371], [6.336, 13.259, 16.369], [3.999, 12.649, 16.397], [1.669, 12.021, 16.266], [-0.631, 11.348, 16.205], [4.612, 14.97, 16.353], [2.273, 14.317, 16.237], [0.016, 13.657, 16.314], [-2.278, 13.07, 16.38], [2.963, 16.596, 16.308], [0.664, 16.012, 16.38], [-1.679, 15.403, 16.351], [-4.013, 14.749, 16.286], [1.26, 18.338, 16.404], [-1.095, 17.687, 16.287], [-3.375, 17.014, 16.215], [-5.659, 16.389, 16.302], [-0.449, 19.982, 16.191], [-2.708, 19.338, 16.348], [6.759, 6.968, 16.416], [9.702, 9.924, 16.404], [9.328, 11.246, 18.415], [6.386, 8.304, 18.415], [4.075, 7.674, 18.415], [7.647, 12.927, 18.415], [7.016, 10.615, 18.415], [4.705, 9.985, 18.415], [2.394, 9.355, 18.415], [5.966, 14.608, 18.415], [5.336, 12.296, 18.415], [3.024, 11.666, 18.415], [0.713, 11.036, 18.415], [4.285, 16.288, 18.415], [3.655, 13.977, 18.415], [1.343, 13.347, 18.415], [-0.968, 12.716, 18.415], [2.604, 17.969, 18.415], [1.974, 15.658, 18.415], [-0.338, 15.028, 18.415], [-2.649, 14.397, 18.415], [0.923, 19.65, 18.415], [0.293, 17.339, 18.415], [-2.018, 16.709, 18.415], [-4.33, 16.078, 18.415], [-0.758, 21.331, 18.415], [-1.388, 19.02, 18.415], [-3.699, 18.39, 18.415], [5.756, 5.993, 18.415], [8.697, 8.934, 18.415], [4.425, 6.343, 20.418], [7.367, 9.285, 20.418], [5.055, 8.654, 20.418], [2.744, 8.024, 20.418], [7.997, 11.596, 20.418], [5.686, 10.966, 20.418], [3.374, 10.335, 20.418], [1.063, 9.705, 20.418], [6.316, 13.277, 20.418], [4.005, 12.646, 20.418], [1.694, 12.016, 20.418], [-0.618, 11.386, 20.418], [4.635, 14.958, 20.418], [2.324, 14.327, 20.418], [0.013, 13.697, 20.418], [-2.299, 13.067, 20.418], [2.954, 16.639, 20.418], [0.643, 16.008, 20.418], [-1.668, 15.378, 20.418], [-3.98, 14.748, 20.418], [1.273, 18.32, 20.418], [-1.038, 17.689, 20.418], [-3.349, 17.059, 20.418], [-5.66, 16.428, 20.418], [-0.408, 20.0, 20.418], [-2.719, 19.37, 20.418], [6.736, 6.973, 20.418], [9.678, 9.915, 20.418]]}, "run_times": ["search of a film's placings with PET-MAD (224 atoms): 290 s on 16 vCPUs (AMD EPYC).", "r²SCAN+rVV10 relaxation of a slab, 3 runs (112 to 224 atoms): 117 to 3,001 s each on 60 vCPUs (AMD EPYC).", "r²SCAN+rVV10 relaxation of a slab, 2 runs (112 atoms): 152 to 290 s each on 16 vCPUs (AMD EPYC, Intel Xeon).", "r²SCAN+rVV10 levels of a slab (224 atoms): 350 s on 60 vCPUs (AMD EPYC)."]}